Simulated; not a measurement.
{"formula": "CaSb3O4Br3", "space_group": "I4mm", "property": "effective masses", "method": {"name": "r²SCAN+rVV10 without spin–orbit coupling or phonons, as the bare bands' conductivity masses, averaged over each edge's carriers at 300 K", "program": "The DFT code and BoltzTraP2 26.3.1", "known_error": "In our tests against HSE06 with spin–orbit coupling, r²SCAN's mean masses were 8% off for the electrons of 12 semiconductors and 13% off for the holes of nine, which were mostly too light."}, "notes": ["A carrier's mass is the harmonic mean over directions.", "The distance to the next band is the least at one k-point, among the states within 0.1 eV of the edge.", "Spin–orbit coupling on its heavy atoms can change the masses markedly.", "Values are capped at 50 mₑ. A heavier mass is only rough, and the interpolation's noise can make it far too light.", "Coordinates of k are in the reciprocal axes of the conventional cell.", "The remaining notes are on the crystal's structure and ground state.", "The gap in r²SCAN+rVV10 is typically 20 to 30% too narrow, by our tests."], "values": {"electron_mass_mₑ": 0.36, "electron_masses_by_direction_mₑ": {"in the ab plane": 0.25, "along c": 3.0}, "electron_density_of_states_mass_mₑ": 0.5, "effective_density_of_conduction_states_at_300_K_per_cm3": 8.8e+18, "conduction_bottom_at": "zone-boundary point k = (0, 0, 1)", "distance_to_the_next_conduction_band_eV": 0.36, "hole_mass_mₑ": 1.7, "hole_masses_by_direction_mₑ": {"in the ab plane": 1.1, "along c": "over 50"}, "hole_density_of_states_mass_mₑ": 3.6, "effective_density_of_valence_states_at_300_K_per_cm3": 1.7e+20, "valence_top_at": "zone-boundary point k = (0.5, 0, 0.5)", "distance_to_the_next_valence_band_eV": 0.62}, "structure": {"cell": {"a": 3.795, "c": 29.187}, "sites": [["Ca", "2a", 0, 0, 0], ["Sb", "2a", 0, 0, 0.2756], ["Sb", "2a", 0, 0, 0.4215], ["Sb", "2a", 0, 0, 0.6926], ["O", "4b", 0, 0.5, 0.2354], ["O", "4b", 0, 0.5, 0.4524], ["Br", "2a", 0, 0, 0.1419], ["Br", "2a", 0, 0, 0.5505], ["Br", "2a", 0, 0, 0.8313]], "relaxed_in": "r²SCAN+rVV10", "starting_structure": "a calculated one, made by putting other elements into a structure from the Materials Project or the Crystallography Open Database and relaxing it with the learned potential PET-OMat"}, "ground_state": {"method": "r²SCAN+rVV10", "program": "dft", "energy_above_hull_meV_per_atom": 36, "magnetic_order": "none"}, "notes_on_the_results": {"notes": ["Holes, whose edge lies at the zone-boundary point k = (0.5, 0, 0.5): 1.12 mₑ in the ab plane and 220 along c, with a harmonic mean of 1.68. Their density-of-states mass, with all bands and valleys, is 3.60 mₑ. At the edge's own wavevector, the next band lies 0.66 eV lower. Among the states within 0.1 eV of the edge, that vertical distance falls to about 0.62 eV."]}, "run_times": {"this_property": ["r²SCAN+rVV10 single point with band energies, 2 runs (11 atoms, 49 k-points): 11 s (bands at 1 k-point) and 23 s (bands at 35 k-points) on 4 vCPUs (Intel Xeon).", "r²SCAN+rVV10 single point with band energies, 5 runs (11 atoms, 49 k-points): from 11 s (bands at 101 k-points) to 33 s (bands at 320 k-points) on 16 vCPUs (Intel Xeon), summing to 1.9 min.", "BoltzTraP2, band interpolation and Boltzmann transport (11 atoms, 3 bands, 438 irreducible k-points): 9 s on 4 vCPUs (Intel Xeon).", "Together these used 33 vCPU-minutes."]}}